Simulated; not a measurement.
{"formula": "Cr2(SO4)3", "space_group": "P2_1/c", "property": "effective masses", "method": {"name": "r²SCAN+U without spin–orbit coupling or phonons, as the bare bands' conductivity masses, averaged over each edge's carriers at 300 K", "program": "The DFT code and BoltzTraP2 26.3.1"}, "notes": ["A carrier's mass is the harmonic mean over directions.", "The distance to the next band is the least at one k-point, among the states within 0.1 eV of the edge.", "The moments are held in their order, which a real crystal may have lost at 300 K. Another order, even of nearly the same energy, can halve or double a heavy mass.", "Values are capped at 50 mₑ. A heavier mass is only rough, and the interpolation's noise can make it far too light.", "These masses can depend strongly on the U, and with the same U two codes differed by a quarter in one of our tests. Real carriers in such a crystal may hop as small polarons, which are left out.", "Coordinates of k are in the reciprocal axes of the conventional cell.", "The remaining notes are on the crystal's structure and ground state.", "In our tests on oxides, the gap in r²SCAN with a U missed measured ones by 0.5 eV on average, and was about as often too wide as too narrow.", "r²SCAN+U can choose the wrong magnetic order, or give one to a crystal that really has none."], "caution": "Some of these results are doubtful; see the notes after them.", "structure": {"cell": {"a": 8.205, "b": 8.499, "c": 14.015, "beta": 124.85}, "sites": [["Cr", "4e", 0.1313, 0.0335, 0.3839], ["Cr", "4e", 0.3671, 0.0354, 0.1141], ["S", "4e", 0.0366, 0.6171, 0.6457], ["S", "4e", 0.2551, 0.1196, 0.6519], ["S", "4e", 0.4548, 0.7477, 0.9929], ["O", "4e", 0.0343, 0.7249, 0.1881], ["O", "4e", 0.1133, 0.5023, 0.7405], ["O", "4e", 0.1206, 0.0792, 0.686], ["O", "4e", 0.1566, 0.0906, 0.5273], ["O", "4e", 0.1692, 0.0742, 0.9486], ["O", "4e", 0.1678, 0.6145, 0.6051], ["O", "4e", 0.2611, 0.6731, 0.9462], ["O", "4e", 0.2986, 0.2109, 0.1764], ["O", "4e", 0.3865, 0.1318, 0.4409], ["O", "4e", 0.437, 0.023, 0.7185], ["O", "4e", 0.4546, 0.6875, 0.3947], ["O", "4e", 0.4863, 0.628, 0.5747]], "relaxed_in": "r²SCAN+U (U = 1 eV on Cr)", "starting_structure": "a calculated one from the Alexandria database"}, "values": {"electron_mass_mₑ": 5.5, "electron_masses_by_direction_mₑ": {"along b": 3.7, "along a": 3.8, "normal to the ab plane": "over 50"}, "electron_density_of_states_mass_mₑ": 6.8, "effective_density_of_conduction_states_at_300_K_per_cm3": 4.5e+20, "conduction_bottom_at": "Γ", "distance_to_the_next_conduction_band_of_its_spin_eV": 0.0, "hole_mass_mₑ": 31, "hole_masses_by_direction_mₑ": {"at 17° from a": 22, "along b": 37, "at 17° from the normal to the ab plane": 38}, "hole_density_of_states_mass_mₑ": 19, "effective_density_of_valence_states_at_300_K_per_cm3": 2e+21, "valence_top_at": "zone-boundary point k = (0.5, 0, −0.5)", "distance_to_the_next_valence_band_of_its_spin_eV": 0.0}, "ground_state": {"method": "r²SCAN+U", "program": "dft", "energy_above_hull_meV_per_atom": 0, "magnetic_order": "antiferromagnetic", "kind_of_order_is_decided_in_this_method": false}, "notes_on_the_results": {"notes": ["Electrons, whose edge lies at Γ: 3.73 mₑ along b, 3.81 along a and 58 normal to the ab plane, with a harmonic mean of 5.48. Their density-of-states mass, with all bands and valleys, is 6.81 mₑ. At the edge's own wavevector, the next band of its spin lies 0.03 eV higher. Among the states within 0.1 eV of the edge, that vertical distance falls to zero.", "Two bands of one spin meet at the valence top, to within 5 meV.", "The remaining notes are on the crystal's structure and ground state.", "The magnetic order is undecided, since the lowest states are too close to rank with confidence.", "The gap depends on the order: in r²SCAN+U and on the same k-points, another state, with a net moment of 6.0 μB per formula unit, has a gap that is 0.20 eV narrower."], "on_the_method": {"known_error": "We have no test on magnets or on bands as narrow as its electrons' and holes', whose masses depend strongly on the functional and the U, and whose real carriers often hop as small polarons."}}, "run_times": {"this_property": ["r²SCAN+U single point with band energies, 9 runs (68 atoms, 60 k-points, spin-polarised): from 76 s (bands at 1 k-point) to 19 min (bands at 160 k-points) on 16 vCPUs, summing to 91 min.", "BoltzTraP2, band interpolation and Boltzmann transport (68 atoms, 40 bands, 419 irreducible k-points): 7 s on 4 vCPUs (AMD EPYC).", "Together these used 24 vCPU-hours."]}}